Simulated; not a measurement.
{"formula": "Mg4Cu2Ga5", "space_group": "P2/m", "property": "plasma frequency and Fermi velocity", "method": {"name": "r²SCAN", "program": "The DFT code and BoltzTraP2 26.3.1", "known_error": "In our tests on 28 metals, its plasma frequencies missed the measured ones by 13% in the median and were mostly too high, most of all in the magnets Fe and FeSn, at 1.7 and 2.6 times the measured."}, "notes": ["BoltzTraP2 interpolated the bands from 6171 irreducible k-points. The sums over the Fermi surface are at 300 K, without spin–orbit coupling. The plasma frequency is Drude's, unscreened. All electrons are taken to have one mean free path λ, which isn't calculated. Correlations that make electrons heavier are left out."], "structure": {"cell": {"a": 6.733, "b": 3.123, "c": 8.905, "beta": 94.5}, "sites": [["Mg", "2m", 0.2388, 0, 0.5522], ["Mg", "2m", 0.3324, 0, 0.1179], ["Cu", "2n", 0.4382, 0.5, 0.3637], ["Ga", "1b", 0, 0.5, 0], ["Ga", "2n", 0.0667, 0.5, 0.3002], ["Ga", "2n", 0.3113, 0.5, 0.8314]], "relaxed_in": "r²SCAN", "starting_structure": "a calculated one from the Alexandria database"}, "values": {"plasma_frequency_eV": 6.61, "rms_fermi_velocity_1e5_m_per_s": 9.63, "resistivity_times_mean_free_path_1e-16_ohm_m2": 11.7, "lowest_plasma_frequency_eV": 5.61, "highest_plasma_frequency_eV": 7.94, "resistivity_times_mean_free_path_along_best_axis_1e-16_ohm_m2": 8.91, "resistivity_times_mean_free_path_along_worst_axis_1e-16_ohm_m2": 15.1}, "ground_state": {"method": "r²SCAN", "program": "dft", "energy_above_hull_meV_per_atom": 74, "magnetic_order": "none"}, "notes_on_the_results": {"notes": ["The plasma frequency is 7.94 eV along b, 6.03 at 24° from [101] and 5.61 at 8° from [10−1], with a root mean square of 6.61. On their own k-mesh, these sums have 0.31 states per eV and atom at the Fermi level.", "The resistivity times λ is 8.91 × 10⁻¹⁶ Ω m² along b, 13.0 at 24° from [101] and 15.1 at 8° from [10−1], with a harmonic mean of 11.7."]}, "run_times": {"this_property": ["r²SCAN single point with band energies, 13 runs (11 atoms, 264 k-points): from 10 s (bands at 116 k-points) to 45 s (bands at 1,542 k-points) on 16 vCPUs, summing to 5.5 min.", "BoltzTraP2, band interpolation and Boltzmann transport, 4 runs (11 atoms, 7 bands): from 12 s (116 irreducible k-points) to 32 s (2,248 irreducible k-points) on 4 vCPUs (AMD EPYC), summing to 69 s.", "BoltzTraP2, band interpolation and Boltzmann transport (11 atoms, 7 bands, 6,171 irreducible k-points): 1.8 min on 32 vCPUs (Intel Xeon).", "Together these used 2.5 vCPU-hours."]}}